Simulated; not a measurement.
{"formula": "YNiBN", "space_group": "P4/nmm", "property": "orbital make-up of the electronic states", "method": {"name": "r²SCAN, with Löwdin's projections of the states", "program": "our DFT code", "known_error": "In our tests on 61 crystals, our DFT code and VASP agreed within 0.05 eV on a centre and 1 point on a share nine times in ten, but another choice of orbitals often changes a share by 10 to 60% of itself, and typically moves a centre by 0.1 eV, or by 0.3 for an early metal's d and 0.7 for a metal's p."}, "notes": ["Our DFT code projects the states on free atoms' orbitals, made orthogonal by Löwdin's method, and our own script averages over energy, so counts and shares are approximate.", "A shell's centre is the mean energy of the middle 80% of its filled states, over all its element's atoms, and its marks are the means around their 10% and 90% points. Its count includes its share of the bonds, so a formally empty shell has one too.", "What a shell has below the lowest energy that is counted, as in the 2s bands of N, O and F, is left out, so its count can be short.", "Energies are from the Fermi level, and states are counted down to −12 eV. A shell may have gaps between its marks, so its centre is a mean and needn't be a level. Weight in a distant band can pull a mark far out, and the centre too.", "Densities of states are of both spins, and are converged to about 5%, except beside narrow peaks and in dips. Those at the Fermi level are averaged over about 0.1 eV, so beside a steep edge they take in its tail.", "The rest of the states lies in shells that aren't named, such as most elements' outer s, or in no orbital, as between the atoms. Most metals' empty p shells aren't projected on, so their neighbours' counts and shares take in part of that weight.", "The d shell of Y is wide enough to take in part of the neighbours' states, so its weight in the filled states and at the Fermi level can be too high."], "structure": {"origin_choice": 2, "cell": {"a": 3.472, "c": 7.531}, "sites": [["Y", "2c", 0.25, 0.25, 0.3314], ["Ni", "2a", 0.75, 0.25, 0], ["B", "2c", 0.25, 0.25, 0.8393], ["N", "2c", 0.25, 0.25, 0.6449]], "relaxed_in": "r²SCAN", "starting_structure": "a calculated one, made by putting other elements into a structure from the Materials Project or the Crystallography Open Database and relaxing it with the learned potential PET-OMat"}, "values": {"filled_shells": {"Y 4d": {"electrons_per_atom": 1.7, "centre_eV": -4.01, "lower_mark_eV": -7.6, "upper_mark_eV": -0.6}, "Ni 3d": {"electrons_per_atom": 8.7, "centre_eV": -2.55, "lower_mark_eV": -4.5, "upper_mark_eV": -1.3}, "B 2p": {"electrons_per_atom": 2.3, "centre_eV": -4.65, "lower_mark_eV": -7.0, "upper_mark_eV": -1.2}, "N 2p": {"electrons_per_atom": 4.1, "centre_eV": -4.84, "lower_mark_eV": -7.3, "upper_mark_eV": -2.3}}, "states_at_the_fermi_level_per_eV_per_atom": 0.33, "mean_states_per_eV_per_atom_in_ranges_from_the_fermi_level": {"−1.5 to 0 eV": 0.33, "−0.3 to 0 eV": 0.38, "0 to 0.3 eV": 0.32, "0 to 1.5 eV": 0.32}, "shares_at_the_fermi_level_percent": {"Ni 3d": 35, "Y 4d": 27, "B 2p": 18, "N 2p": 9, "the rest": 11}, "states_at_the_fermi_level_per_eV_per_atom_of_its_element": {"Y 4d": 0.36, "Ni 3d": 0.46, "B 2p": 0.24, "N 2p": 0.12}}, "ground_state": {"method": "r²SCAN", "program": "our DFT code", "energy_above_hull_meV_per_atom": 0, "magnetic_order": "none"}, "notes_on_the_results": {"notes": ["Within 1.5 eV of the Fermi level the density of states, per eV and atom and averaged over about 0.1 eV, is highest (0.68) at the lower end of that range. Within 1.5 eV of the Fermi level it is lowest (0.17) at −0.70 eV."]}, "run_times": {"this_property": ["Our DFT code, r²SCAN single point with density of states (8 atoms, 500 k-points, 3,249-point k-mesh for the density of states): 34 s on 4 vCPUs (AMD EPYC)."]}}